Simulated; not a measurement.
{"formula": "Ba3Fe3TaSi2O14", "space_group": "P321", "property": "Raman spectrum", "method": {"name": "harmonic modes at Γ, from force constants by displacements in r²SCAN+U, and Born charges and Raman tensors by perturbation theory in PBEsol, with Placzek's formula for a powder's areas at 532 nm and 300 K, off resonance", "program": "The DFT code, with our own scripts for the modes, their symmetries and their areas", "known_error": "In our tests on 11 magnets with a gap, ten of them with a U, half of 62 measured Raman lines were met within 1.2%, and nine in ten within 3.8%."}, "notes": ["Strongest means of largest area. Widths aren't calculated, and a narrow line may stand taller.", "At third order the DFT code takes a magnet only in a GGA without a U, whose gap is usually far too narrow, and the response may then be several times too large. So the lines' areas, the permittivity and any longitudinal frequency are unsettled, and nothing that rests on them counts as a value.", "Only a few kinds of bond are examined in naming a mode's motion, so it may also stretch others.", "The magnetic order has less symmetry than the atoms, and the modes are averaged over its domains, so any splitting that it causes is left out.", "Scattering by magnons is left out.", "The values leave out spin–orbit coupling.", "The remaining notes are on the crystal's structure and ground state.", "In our tests on oxides, the gap in r²SCAN with a U missed measured ones by 0.5 eV on average, and was about as often too wide as too narrow.", "r²SCAN+U can choose the wrong magnetic order, or give one to a crystal that really has none."], "caution": "Some of these results are doubtful; see the notes after them.", "values": {"lines_allowed_by_symmetry": 32, "strongest_line_cm-1": null, "strongest_line_percent_of_area": null, "strongest_line_efficiency_1e-9_per_cm_per_sr": null, "total_efficiency_1e-9_per_cm_per_sr": null, "lines": [{"frequency_cm-1": 81, "symmetry": "E", "area_percent_of_strongest": null, "kinetic_energy_and_motion": "Ba 63%, O 16%"}, {"frequency_cm-1": 91, "symmetry": "E", "area_percent_of_strongest": null, "kinetic_energy_and_motion": "Ba 96%"}, {"frequency_cm-1": 97, "symmetry": "A1", "area_percent_of_strongest": null, "kinetic_energy_and_motion": "Ba 93%"}, {"frequency_cm-1": 97, "symmetry": "E", "area_percent_of_strongest": null, "kinetic_energy_and_motion": "O 42%, Fe 32%, Ba 17%"}, {"frequency_cm-1": 125, "symmetry": "E", "area_percent_of_strongest": null, "kinetic_energy_and_motion": "Ba 32%, Fe 30%, O 29%"}, {"frequency_cm-1": 128, "symmetry": "E", "area_percent_of_strongest": null, "kinetic_energy_and_motion": "Ba 36%, Ta 32%, O 23%"}, {"frequency_cm-1": 177, "symmetry": "E", "area_percent_of_strongest": null, "kinetic_energy_and_motion": "O 64%, Fe 19%"}, {"frequency_cm-1": 181, "symmetry": "A1", "area_percent_of_strongest": null, "kinetic_energy_and_motion": "O 53%, Fe 26%, Si 16%"}, {"frequency_cm-1": 185, "symmetry": "E", "area_percent_of_strongest": null, "kinetic_energy_and_motion": "O 68%"}, {"frequency_cm-1": 191, "symmetry": "A1", "area_percent_of_strongest": null, "kinetic_energy_and_motion": "O 76%"}, {"frequency_cm-1": 218, "symmetry": "A1", "area_percent_of_strongest": null, "kinetic_energy_and_motion": "O 87%"}, {"frequency_cm-1": 224, "symmetry": "E", "area_percent_of_strongest": null, "kinetic_energy_and_motion": "O 60%, Fe 36%"}, {"frequency_cm-1": 243, "symmetry": "E", "area_percent_of_strongest": null, "kinetic_energy_and_motion": "O 51%, Fe 39%"}, {"frequency_cm-1": 282, "symmetry": "E", "area_percent_of_strongest": null, "kinetic_energy_and_motion": "O 87%"}, {"frequency_cm-1": 292, "symmetry": "E", "area_percent_of_strongest": null, "kinetic_energy_and_motion": "O 75%, Fe 15%"}, {"frequency_cm-1": 316, "symmetry": "E", "area_percent_of_strongest": null, "kinetic_energy_and_motion": "O 81%"}, {"frequency_cm-1": 327, "symmetry": "A1", "area_percent_of_strongest": null, "kinetic_energy_and_motion": "O 55%, Fe 42%"}, {"frequency_cm-1": 408, "symmetry": "E", "area_percent_of_strongest": null, "kinetic_energy_and_motion": "O 93%"}, {"frequency_cm-1": 421, "symmetry": "E", "area_percent_of_strongest": null, "kinetic_energy_and_motion": "O 92%"}, {"frequency_cm-1": 445, "symmetry": "E", "area_percent_of_strongest": null, "kinetic_energy_and_motion": "O 89%"}, {"frequency_cm-1": 479, "symmetry": "E", "area_percent_of_strongest": null, "kinetic_energy_and_motion": "O 78%"}, {"frequency_cm-1": 504, "symmetry": "A1", "area_percent_of_strongest": null, "kinetic_energy_and_motion": "O 97%"}, {"frequency_cm-1": 521, "symmetry": "E", "area_percent_of_strongest": null, "kinetic_energy_and_motion": "O 53%, Si 36%; bends SiO₄ groups"}, {"frequency_cm-1": 562, "symmetry": "E", "area_percent_of_strongest": null, "kinetic_energy_and_motion": "O 65%, Si 22%; bends SiO₄ groups"}, {"frequency_cm-1": 569, "symmetry": "A1", "area_percent_of_strongest": null, "kinetic_energy_and_motion": "O 77%, Si 20%; bends SiO₄ groups"}, {"frequency_cm-1": 629, "symmetry": "E", "area_percent_of_strongest": null, "kinetic_energy_and_motion": "O 86%; stretches Fe–O"}, {"frequency_cm-1": 637, "symmetry": "E", "area_percent_of_strongest": null, "kinetic_energy_and_motion": "O 94%; stretches Fe–O and Ta–O"}, {"frequency_cm-1": 800, "symmetry": "A1", "area_percent_of_strongest": null, "kinetic_energy_and_motion": "O 98%; stretches Ta–O and Fe–O"}, {"frequency_cm-1": 844, "symmetry": "E", "area_percent_of_strongest": null, "kinetic_energy_and_motion": "O 63%, Si 37%; stretches Si–O antisymmetrically"}, {"frequency_cm-1": 883, "symmetry": "A1", "area_percent_of_strongest": null, "kinetic_energy_and_motion": "O 98%; stretches Si–O symmetrically"}, {"frequency_cm-1": 907, "symmetry": "E", "area_percent_of_strongest": null, "kinetic_energy_and_motion": "O 67%, Si 33%; stretches Si–O antisymmetrically"}, {"frequency_cm-1": 988, "symmetry": "A1", "area_percent_of_strongest": null, "kinetic_energy_and_motion": "O 56%, Si 44%; stretches Si–O antisymmetrically"}], "optical_modes_by_where_symmetry_allows_them": {"Raman": "10A1", "infrared": "12A2", "Raman and infrared": "22E"}, "mean_electronic_permittivity_in_PBEsol": null}, "structure": {"cell": {"a": 8.58, "c": 5.248}, "sites": [["Ba", "3e", 0.4321, 0, 0], ["Fe", "3f", 0.7477, 0, 0.5], ["Ta", "1a", 0, 0, 0], ["Si", "2d", "1/3", "2/3", 0.5231], ["O", "2d", "1/3", "2/3", 0.2187], ["O", "6g", 0.101, 0.2158, 0.2233], ["O", "6g", 0.177, 0.7017, 0.6473]], "relaxed_in": "r²SCAN+U (U = 2.5 eV on Fe)", "starting_structure": "a calculated one from the Materials Project"}, "ground_state": {"method": "r²SCAN+U", "program": "dft", "energy_above_hull_meV_per_atom": 0, "magnetic_order": "ferrimagnetic", "kind_of_order_is_decided_in_this_method": false}, "notes_on_the_results": {"notes": ["By the unsettled areas, the line of largest area, at 181 cm⁻¹ and of symmetry A1, has an efficiency of 196 × 10⁻⁹ per cm and steradian, and 15% of the area of all the transverse lines. Together, they have 1301 × 10⁻⁹ per cm and steradian.", "The line at 421 cm⁻¹ is 83% as strong as the strongest, so a small error could make them change places.", "In the vibration at 181 cm⁻¹, with the largest move of an atom taken as 0.1 Å, the first-order changes of length include −0.05 to +0.08 Å for Ba–O (2.68 to 3.03 Å long, and changing most at 2.75).", "For the three strongest lines by the unsettled areas, the sites with at least 15% of the kinetic energy are: O3 (28%), Fe (26%) and Si (16%) in the A1 line at 181 cm⁻¹; O3 (49%), O2 (26%) and O1 (17%) in the E line at 421 cm⁻¹; O3 (62%) and Si (37%) in the E line at 844 cm⁻¹. An element's sites are numbered in the structure's order.", "With a least direct gap of only 1.28 eV in PBEsol, the Raman strengths are rough, and in our test a gap of 1.2 eV gave ZnO the wrong strongest line. They grow fast as a gap narrows, so any error in the gap shows in them, and a laser of 2.33 eV that is near the real gap, or above it, gives other strengths, by resonance.", "Polar modes are given at their transverse frequencies, with only the Raman area that is scattered within about 15 cm⁻¹ of those. Their longitudinal and oblique waves scatter at other frequencies, up to 1000 cm⁻¹, and are left out of the lines, the total and the shares.", "A separate calculation of its harmonic spectrum, by frozen waves, found no imaginary mode at its own wavevectors.", "The remaining notes are on the crystal's structure and ground state.", "The magnetic order is undecided, since most of the net moment is that of Fe spins, alone or in chains or layers, on which the other spins' couplings largely cancel, and no order was obtained that differs only in that these alternate.", "A non-collinear magnetic order, of which none was calculated, is likely to be lower."]}, "run_times": {"this_property": ["r²SCAN+U finite-difference Γ-point phonons with their ground state (23 atoms, 36 k-points, spin-polarised): 28 min on 16 vCPUs (AMD EPYC).", "PBEsol single point, 2 runs (23 atoms, 36 k-points, spin-polarised): 28 to 32 s each on 4 vCPUs (AMD EPYC).", "PBEsol single point (23 atoms, 144 k-points, spin-polarised): 28 s on 16 vCPUs (AMD EPYC).", "PBEsol DFPT Raman tensors and χ⁽²⁾ with their ground state (23 atoms, 45 k-points, 96-point k-mesh for the field's response in a reduced basis, spin-polarised): 52 min on 16 vCPUs (AMD EPYC).", "PBEsol DFPT permittivity and Born charges with their ground state (23 atoms, 36 k-points, further k-points of its own for the field's response, spin-polarised): 69 s on 16 vCPUs (AMD EPYC).", "PBEsol single point with band energies, 3 runs (23 atoms, 144 k-points, spin-polarised): from 45 s (bands at 45 k-points) to 60 s (bands at 103 k-points) on 16 vCPUs (AMD EPYC), summing to 2.6 min.", "Together these used 22 vCPU-hours."]}}